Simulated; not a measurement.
{"property": "segregation of a dopant, solute or vacancy to a planar fault", "host": "Au", "host_structure": "fcc", "fault": "intrinsic stacking fault on (1 1 1)", "guest": "Te on a site of Au", "series": ["Guests on sites of Au at the intrinsic stacking fault on (1 1 1) in fcc Au"], "definition": "A segregation energy is that of the cell with the guest at a site, less that with it at the reference, 13.1 Å from the fault's middle. A negative one means that the fault binds the guest.", "method": "r²SCAN in VASP 6.6.1, with plane waves and PAW, in a fixed periodic cell of 132 sites, in which the faults lie 26 Å apart and the guest 10.1 Å from its images. The learned potential PET-MAD, which knows no charge, relaxed 15 starts, with the guest or its neighbours pushed off each site. r²SCAN relaxed every atom, from each ideal site, with no shake to break a start's symmetry. It took the PAW files Au and Te_GW, and our own optimiser moved the atoms. Any Bader charges are critic2's, on VASP's grid, and any moments are within the PAW spheres. The plane waves had a cutoff of 350 eV, with Gaussian smearing of 0.2 eV, and energies are taken to zero width. It was relaxed on 4×4×1 k-points, and its energy is on 6×6×2. Each final structure was run with and without spin, on the coarser mesh, and the lower state kept. PBEsol and RPBE repeated the main sites as single points on r²SCAN's structures, at 350 and 350 eV. The structures were scaled by 0.989 for PBEsol and 1.017 for RPBE, which brings the pure host to that functional's own volume. There is no spin–orbit coupling, and no vibration or temperature. Neighbours are listed out to 3.56 Å, or to 1.22 times the nearest one's distance if that is more. The clean fault's and the perfect crystal's values are from smaller cells, with their own meshes and cutoffs.", "known_errors": "No segregation energy has been checked directly. The changes that they imply in an intrinsic fault's energy missed their check against four measured alloys of Cu and Ag, with 5 to 10% of solute: all fell, as measured, but the median error was 75% (8 mJ/m²), and the three of Cu fell too far. Wider or longer cells, or denser k-meshes, moved the energies of ten substitutional solutes in nonmagnetic elemental metals by 0.005 eV (5%) on average, and at most by 0.02. Larger cells weren't tried in compounds. A search with three times the starts and no symmetry changed one of 13 cases drawn at random, none of them an interstitial, by over 0.01 eV. That was Ni in TiN, by 0.06, which can leave its site in several directions. A metal's expansion is an estimate, corrected by the finer mesh's stress and a guessed stiffness, and can differ by 0.05 Å from its relaxed structure's. Any checks and tests that are quoted were made in another program, our DFT code, on like cells. On six nonmagnetic solutes in metals, the two programs' segregation energies differed on average by 0.005 eV (6%) in r²SCAN, and 0.006 (9%) in PBEsol and RPBE.", "segregation_energy_on_the_site_nearest_the_fault's_middle_eV": {"r2SCAN": -0.135, "PBEsol": -0.147, "RPBE": -0.112}, "agreement": "The methods agree on the sign. They span 0.035, or 27% of their mean size.", "sites": [{"height_ang": -1.2, "segregation_energy_eV": {"r2SCAN": -0.135, "PBEsol": -0.147, "RPBE": -0.112}, "r2SCAN": {"without_the_guest": {"stacking": "hexagonal", "neighbours_ang": "6 Au at 2.918, 3 Au at 2.926, 3 Au at 2.936"}, "neighbours_ang": "9 Au at 2.979, 3 Au at 3.033", "move_off_the_site_ang": 0.05, "bader_charge_e": 0.4, "segregation_on_the_coarser_mesh_eV": -0.146}}, {"height_ang": -3.59, "segregation_energy_eV": {"r2SCAN": -0.068, "PBEsol": -0.072, "RPBE": -0.057}, "r2SCAN": {"without_the_guest": {"stacking": "cubic", "neighbours_ang": "9 Au at 2.918, 3 Au at 2.926"}, "neighbours_ang": "6 Au at 2.970, 3 Au at 2.980, 3 Au at 3.025", "move_off_the_site_ang": 0.04, "bader_charge_e": 0.4, "segregation_on_the_coarser_mesh_eV": -0.061}}, {"height_ang": -5.98, "segregation_energy_eV": {"r2SCAN": -0.017}, "r2SCAN": {"without_the_guest": {"stacking": "cubic", "neighbours_ang": "12 Au at 2.918"}, "neighbours_ang": "6 Au at 2.972, 3 Au at 2.991, 3 Au at 2.997", "move_off_the_site_ang": 0.0, "bader_charge_e": 0.4, "segregation_on_the_coarser_mesh_eV": -0.02}}, {"height_ang": -10.74, "segregation_energy_eV": {"r2SCAN": -0.001}, "r2SCAN": {"without_the_guest": {"stacking": "cubic", "neighbours_ang": "12 Au at 2.918"}, "neighbours_ang": "6 Au at 2.972, 6 Au at 2.998", "move_off_the_site_ang": 0.0, "bader_charge_e": 0.4, "segregation_on_the_coarser_mesh_eV": -0.001}}, {"height_ang": -13.13, "role": "the reference", "stands_at_eV": 0.0, "r2SCAN": {"without_the_guest": {"stacking": "cubic", "neighbours_ang": "12 Au at 2.918"}, "neighbours_ang": "6 Au at 2.972, 6 Au at 2.995", "move_off_the_site_ang": 0.0, "bader_charge_e": 0.4}}], "change_in_the_fault's_energy_for_each_percent_of_those_sites_mJ_per_m2": {"about": "It's an estimate for dilute guests spread at random, with no segregation. One part sums the energies on the 6 atomic planes of Au nearest the fault, and is uncertain by about 0.7, from the reference alone. The other is from the fault's own stress, as each per cent changes the lattice by +0.178%, taken as alike along all axes.", "r2SCAN": -6.7, "its_parts": {"from_the_sites": -9.6, "from_the_lattice": 2.9}}, "relaxation_volume_at_the_reference_from_the_cell's_pressure_r2SCAN_ang3": 9.4, "clean_fault_r2SCAN": {"energy_mJ_per_m2": 30.9, "expansion_along_the_normal_ang": 0.04, "volume_for_each_site_ang3": 17.6}, "perfect_crystal_r2SCAN": {"space_group": "Fm-3m (225)", "unstrained_cell_to_which_the_indices_refer": {"a_ang": 4.127, "b_ang": 4.127, "c_ang": 4.127, "alpha": 90.0, "beta": 90.0, "gamma": 90.0}, "bulk_modulus_at_fixed_shape_and_sites_GPa": 155}, "structures_r2SCAN": {"about": "The atoms are those nearest the guest, in Å from it, with z along the fault's normal.", "cell_ang": [[8.754, -5.054, 0.0], [0.0, 10.108, 0.0], [0.0, 0.0, 26.255]], "at_a_height_of_-1.2_ang": ["Te 0.000 0.000 0.000", "Au 1.508 2.568 -0.049", "Au 2.978 0.022 -0.049", "Au -1.470 -2.590 -0.049", "Au 1.470 -2.590 -0.049", "Au -2.978 0.022 -0.049", "Au -1.508 2.568 -0.049", "Au 1.494 0.863 2.431", "Au 0.000 -1.725 2.431", "Au -1.494 0.863 2.431", "Au 1.483 0.856 -2.504", "Au 0.000 -1.712 -2.504", "Au -1.483 0.856 -2.504", "Au -2.904 -1.677 2.363", "Au 2.904 -1.677 2.363", "Au 0.000 3.353 2.363", "Au -2.900 -1.674 -2.446", "Au 2.900 -1.674 -2.446", "Au 0.000 3.348 -2.446", "Au 0.000 0.000 4.783", "Au -4.354 -2.514 -0.051", "Au 0.000 5.028 -0.051", "Au 4.354 -2.514 -0.051", "Au 1.456 -4.233 2.376", "Au -2.938 3.377 2.376", "Au 1.453 -4.230 -2.463", "Au -2.936 3.374 -2.463", "Au -1.460 -0.843 -4.861", "Au 0.000 1.686 -4.861", "Au 1.460 -0.843 -4.861"], "at_the_reference": ["Te 0.000 0.000 0.000", "Au 1.486 2.574 0.000", "Au 2.972 0.000 0.000", "Au -1.486 -2.574 0.000", "Au 1.486 -2.574 0.000", "Au -2.972 0.000 0.000", "Au -1.486 2.574 0.000", "Au 1.489 0.860 -2.452", "Au -1.489 -0.860 2.452", "Au 1.489 -0.860 2.452", "Au 0.000 -1.719 -2.452", "Au 0.000 1.719 2.452", "Au -1.489 0.860 -2.452", "Au 2.916 1.684 2.403", "Au -2.916 -1.684 -2.403", "Au 0.000 -3.367 2.403", "Au 2.916 -1.684 -2.403", "Au -2.916 1.684 2.403", "Au 0.000 3.367 -2.403", "Au -4.377 -2.527 0.000", "Au 0.000 5.054 0.000", "Au -4.377 2.527 0.000", "Au 2.927 -3.375 2.406", "Au 1.459 -4.223 -2.406", "Au -1.459 4.223 2.406", "Au -2.927 3.375 -2.406", "Au 1.462 0.844 4.804", "Au -1.462 -0.844 -4.804", "Au 0.000 -1.688 4.804", "Au 1.462 -0.844 -4.804"]}, "run_times": ["r²SCAN relaxation of the perfect crystal, in VASP (1 atoms): 424 s on 16 vCPUs (AMD EPYC).", "r²SCAN relaxation of a fault, with single points of it and of the perfect crystal, in VASP (11 atoms): 1,993 s on 32 vCPUs (AMD EPYC).", "a search of a guest's sites and forms on the learned potential PET-MAD (132 atoms): 34 s on 16 vCPUs (AMD EPYC).", "r²SCAN runs of the wide cell without a guest, in VASP, 2 runs (132 atoms): 4,335 to 7,513 s each on 32 vCPUs (AMD EPYC).", "r²SCAN relaxation and single point of a guest at one site, in VASP, 5 runs (132 atoms): 6,658 to 7,917 s each on 32 vCPUs (AMD EPYC).", "PBEsol search for the perfect crystal's volume, in VASP (1 atoms): 59 s on 16 vCPUs (Intel Xeon).", "PBEsol single points on r²SCAN's structures, in VASP, 3 runs (132 atoms): 3,341 to 4,840 s each on 32 vCPUs (AMD EPYC, Intel Xeon).", "RPBE search for the perfect crystal's volume, in VASP (1 atoms): 77 s on 16 vCPUs (Intel Xeon).", "RPBE single points on r²SCAN's structures, in VASP, 3 runs (132 atoms): 3,827 to 4,140 s each on 32 vCPUs (AMD EPYC)."]}